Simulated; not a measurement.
{"formula": "Ca3Ir", "space_group": "Cmcm", "property": "Mössbauer parameters", "of": {"nucleus": "193Ir"}, "method": {"name": "r²SCAN+rVV10", "program": "dft", "known_error": "These runs use's own PAW data, which differ from the ground state's."}, "notes": ["Spin–orbit coupling is left out, which can move the gradients at and beside Ir. In our tests it moved some heavy elements' by next to nothing, and Bi's in Bi₂Se₃ by over half."], "caution": "The crystal's structure or ground state is in some doubt; see the notes after the results.", "structure": {"cell": {"a": 4.126, "b": 12.138, "c": 9.196}, "sites": [["Ca", "4c", 0, 0.0793, 0.25], ["Ca", "8f", 0, 0.3474, 0.0673], ["Ir", "4c", 0, 0.7455, 0.25]], "relaxed_in": "r²SCAN+rVV10", "starting_structure": "a calculated one from the Alexandria database"}, "values": {"sites": {"Ir": {"isomer_shift_mm_per_s": 2.23, "quadrupole_splitting_mm_per_s": 0.96, "Vzz_1e21_V_per_m2": 6.16, "asymmetry": 0.23, "Vzz_axis": "along a"}}}, "ground_state": {"method": "r²SCAN+rVV10", "program": "dft", "energy_above_hull_meV_per_atom": 19, "magnetic_order": null}, "notes_on_the_results": {"notes": ["The parameters are for atoms at rest. Velocities are for the γ ray of 73 keV. The splitting has the sign of eQVzz, for the ground level's tabulated quadrupole moment Q of +751 mb (Stone, IAEA, INDC(NDS)-0833, 2021).", "By Löwdin's projections in the DFT code, Ir's d orbitals hold 8.41 electrons, and dxy + dx²−y² − (dxz + dyz)/2 − dz² is −0.03, with z along the axis of Vzz. These counts move charge from anions to cations, so they compare only between sites with like neighbours, and to about 0.03 electron. A positive imbalance makes Vzz more positive, but uneven p orbitals, which aren't counted, often outweigh it.", "The isomer shift is against Ir metal, from the density at the nucleus by a straight line that is fitted to the measured shifts of 7 sites. So few sites make the known error itself unsure, and five of them are complex ions, which we calculated in salts of our own choice.", "The remaining notes are on the crystal's structure and ground state.", "The crystal lies 19 meV per atom above another structure of this formula, one from Alexandria in space group Pnma."]}, "run_times": {"this_property": ["r²SCAN+rVV10 single point with electric field gradients (8 atoms, 1,800 k-points): 57 s on 4 vCPUs (Intel Xeon).", "r²SCAN+rVV10 single point with electric field gradients on a coarser k-mesh as a check (8 atoms, 864 k-points): 91 s on 4 vCPUs (Intel Xeon).", "r²SCAN+rVV10 single point (8 atoms, 384 k-points): 31 s on 4 vCPUs (AMD EPYC).", "Together these used 12 vCPU-minutes."]}}